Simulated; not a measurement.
{"formula": "Ti2FeIr2AuAl2", "space_group": "P-4m2", "property": "relaxed structure and formation energy", "method": {"name": "r²SCAN", "program": "dft", "known_error": "On magnetic metals in our tests, it missed measured formation enthalpies by 0.08 eV per atom and volumes by 2% on average. Its competing phases and elements may have used any of our builds. Put on one zero, their energies agreed within 0.13 meV per atom in nine of ten, but about one magnetic run in fifty ended in another state."}, "notes": ["A learned potential took the relaxation's first steps, and DFT finished it. No distortion of lower symmetry was looked for, except any that an order of spins or orbitals brings, so the crystal may be unstable against one.", "The values with spin–orbit coupling rest on a further run, with no atom moved and the spins started along c. All the others leave it out.", "The hull is built from a list of measured and predicted phases of these elements, in the same method. Most of those were relaxed by a learned potential and then loosely by DFT, which in a few left the potential's cell as it was.", "In our tests the cohesive energies of 22 transition metals missed by 0.4 eV per atom on average, and a compound carries its elements' errors in proportion.", "The states at the Fermi level are averaged over about 0.1 eV.", "A label such as Ir1 counts that element's sites, in the structure's order.", "Our list of phases has no other structure of this formula, so none was compared.", "r²SCAN puts the magnetic metals Cr, Fe and Co too low in energy beside many of their compounds, so one that has been made can seem unstable, most of all where that element is among its competing phases. In our tests, the formation energies of CoSb, Co₂P, Zr₂Co, HfCo₂, FeGe, FeSi and Cr₃Si lay about 0.1 to 0.2 eV per atom above measured ones, but those of Pt's alloys with Cr or Fe (CrPt₃, FePt, FePt₃ and Fe₃Pt) lay about as far below.", "r²SCAN can give a metal moments that are too large, or that the real one lacks, and can choose the wrong order."], "structure": {"cell": {"a": 4.272, "c": 6.323}, "sites": [["Ti", "2g", 0, 0.5, 0.2325], ["Fe", "1a", 0, 0, 0], ["Ir", "1b", 0.5, 0.5, 0], ["Ir", "1d", 0, 0, 0.5], ["Au", "1c", 0.5, 0.5, 0.5], ["Al", "2g", 0, 0.5, 0.76]], "relaxed_in": "r²SCAN", "before_relaxation": {"source": "a calculated one from the Open Quantum Materials Database", "space_group": "P-4m2", "cell": {"a": 4.129, "c": 6.753}, "sites": [["Ti", "2g", 0, 0.5, 0.2272], ["Fe", "1a", 0, 0, 0], ["Ir", "1b", 0.5, 0.5, 0], ["Ir", "1d", 0, 0, 0.5], ["Au", "1c", 0.5, 0.5, 0.5], ["Al", "2g", 0, 0.5, 0.7618]]}}, "values": {"formation_energy_eV_per_atom": -0.724, "energy_above_hull_meV_per_atom": 75, "cohesive_energy_eV_per_atom": 5.59, "band_gap_eV": 0.0, "states_at_fermi_level_per_eV_per_atom": 0.46, "unenhanced_sommerfeld_coefficient_mJ_per_K2_per_mol_of_atoms": 1.08, "density_g_per_cm3": 11.32, "volume_Å3_per_atom": 14.42, "magnetic_order": "antiferromagnetic", "kind_of_order_is_decided_in_this_method": true, "net_moment_μB_per_formula_unit": 0.0, "formation_energy_with_spin_orbit_eV_per_atom": -0.725, "band_gap_with_spin_orbit_eV": 0.0, "states_at_fermi_level_with_spin_orbit_per_eV_per_atom": 0.46, "dimensions_of_bonding": 3, "is_polar": false, "nearest_neighbours_Å": {"Ti–Fe": 2.59, "Ti–Ir": 2.59, "Fe–Al": 2.62, "Ir–Al": 2.62, "Au–Al": 2.7}, "neighbours": {"Ti": "2 Fe at 2.59 Å, 4 Ir (2 at 2.59 and 2 at 2.72 Å), 2 Au at 2.72 Å and 5 Al (1 at 2.99 and 4 at 3.02 Å)", "Fe": "4 Ti at 2.59 Å, 4 Al at 2.62 Å and 4 Ir at 3.02 Å", "Ir1": "4 Ti at 2.59 Å, 4 Al at 2.62 Å and 4 Fe at 3.02 Å", "Ir2": "4 Al at 2.70 Å, 4 Ti at 2.72 Å and 4 Au at 3.02 Å", "Au": "4 Al at 2.70 Å, 4 Ti at 2.72 Å and 4 Ir at 3.02 Å", "Al": "2 Fe at 2.62 Å, 4 Ir (2 at 2.62 and 2 at 2.70 Å), 2 Au at 2.70 Å and 5 Ti (1 at 2.99 and 4 at 3.02 Å)"}, "lowest_mixture_of_other_formulas": [{"formula": "TiFeIrAl", "space_group": "F-43m", "share_of_atoms": 0.5, "formation_energy_eV_per_atom": -0.789, "structure_is_from": "Alexandria"}, {"formula": "TiAu2", "space_group": "Cmcm", "share_of_atoms": 0.188, "formation_energy_eV_per_atom": -0.489, "structure_is_from": "our own calculations"}, {"formula": "Ir2TiAl", "space_group": "I4/mmm", "share_of_atoms": 0.125, "formation_energy_eV_per_atom": -1.078, "structure_is_from": "OQMD"}, {"formula": "Ti8Ir7Al15", "space_group": "Imm2", "share_of_atoms": 0.117, "formation_energy_eV_per_atom": -0.896, "structure_is_by_analogy": true}, {"formula": "IrAl", "space_group": "Pm-3m", "share_of_atoms": 0.07, "formation_energy_eV_per_atom": -1.037, "structure_is_from": "the Materials Project"}], "energy_above_that_mixture_meV_per_atom": 75}, "notes_on_the_results": {"notes": ["The formation energy is relative to ω-Ti (lower in r²SCAN than its usual form), ferromagnetic bcc Fe, fcc Ir, fcc Au and fcc Al."]}, "run_times": {"relaxation_and_ground_state": ["The learned potential PET-OMat, first guess at the structure, which DFT may not use (8 atoms): 9 s on 4 vCPUs (AMD EPYC).", "r²SCAN single point, 10 runs: from 12 s (8 atoms, 384 k-points, light settings) to 49 s (8 atoms, 720 k-points, spin-polarised) on 4 vCPUs (AMD EPYC), summing to 4.6 min.", "r²SCAN single point, 6 runs (16 atoms, spin-polarised): from 14 s (196 k-points, light settings) to 27 s (360 k-points) on 16 vCPUs (AMD EPYC), summing to 2.0 min.", "r²SCAN relaxation, 6 runs (spin-polarised): from 17 s (16 atoms, 144 k-points, 5 steps) to 41 s (16 atoms, 144 k-points, 8 steps) on 16 vCPUs (AMD EPYC), summing to 2.5 min.", "r²SCAN single point, 3 runs (8 atoms, spin-polarised, light settings): from 53 s (384 k-points) to 56 s (392 k-points) on 4 vCPUs (AMD EPYC), summing to 2.7 min.", "r²SCAN single point with band energies (16 atoms, 360 k-points, bands at 113 k-points, spin-polarised): 47 s on 16 vCPUs (AMD EPYC).", "r²SCAN single point with density of states (16 atoms, 5×5×5 k-mesh, 10×10×10 k-mesh for the density of states, spin-polarised): 35 s on 16 vCPUs (AMD EPYC).", "r²SCAN+SOC single point with density of states (16 atoms, 5×5×5 k-mesh, 10×10×10 k-mesh for the density of states): 66 s on 16 vCPUs (AMD EPYC).", "Together these used 2.3 vCPU-hours."]}}